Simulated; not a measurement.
{"defect": "interstitial O", "place": "5.5 Å into the amorphous La₂O₃ from interface 1, amorphous La₂O₃ under amorphous HfO₂", "stack": "amorphous La₂O₃ on amorphous HfO₂", "series": ["interstitial O in a stack of amorphous La₂O₃ on amorphous HfO₂, by its depth at interface 1, amorphous La₂O₃ under amorphous HfO₂"], "model": "The clean cell has 210 atoms and is 11.0 × 11.0 Å in the plane. It repeats 13 Å of amorphous La₂O₃ and 12 Å of amorphous HfO₂, with no vacuum. The periodic stack has 13 Å of amorphous La₂O₃ and 12 Å of amorphous HfO₂, with two abrupt interfaces and no hydrogen. Both glasses were melted and quenched together, with walls to keep their cations from mixing, on the learned potential NEP89, and then annealed on the learned potential PET-MAD, while a restraint kept the layers from polarising along the normal. This one was chosen from 8 that r²SCAN relaxed, by their energies, gaps, built-in fields and odd coordinations. r²SCAN aged it by keeping whichever of 280 local disturbances lowered it, and relaxed its atoms and its period at a fixed area. It is one model of many possible local structures.", "method": "Plane-wave PAW DFT in our DFT code, with waves that fade out about a cutoff of 510 eV and end at 561, the one k-point (¼, ¼, ¼) and 0.01 eV of Gaussian smearing. The meta-GGA r²SCAN and the screened hybrid HSE06 each relaxed all the atoms, at a fixed lattice. The learned potential PET-MAD, which knows no charge, relaxed 74 starts near this site and proposed 28 forms. Rough neutral single points, and then the relaxed states' orbitals, suggested which charges could be stable with the Fermi level between about -0.3 and 5.0 eV on HSE06's scale below. No charge past ±4 was tried, nor past ±2 in a cell that differs from the clean one only by an O atom or an added H. r²SCAN relaxed the likeliest forms, and some that were built by rule, with the charge +2, +1, 0, −1 or −2. In each charge that it held, it also relaxed any new form among the lowest two that another learned potential found from those forms and 32 or more distortions. That search had two rounds, whose starts and forms are counted together, repeats included. The second had more and other distortions, and handed up to twice as many forms to r²SCAN. Where the added atom had taken a like atom's site, the atoms were numbered anew so that the interstitial comes last, if that centred the model of the images better or let a lower form at the same place count. HSE06 relaxed the lowest of them and further starts, with the charge +2, +1, 0, −1 or −2. Each charge's lowest state was then solved again, in every functional, with a free spin and a search for lower electronic states. A charge counts only if it stays at the defect. Its periodic images are removed by this study's own solution of Komsa and Pasquarello's model, with a Gaussian charge and a fitted dipole between layers of calculated permittivity, lined up at the far atoms. As a check, HSE06 relaxed each state again in a cell of twice the area, without that search. A layer's band edges are calculated apart, in the same functional on a k-mesh, and lined up by the potential at its inner atoms. They are the bulk material's, and lack a thin layer's confinement, though a monolayer's are those of the lone sheet. A crystal's have r²SCAN's shift from spin–orbit coupling, which nothing else has, and a glass's lie in the tails of its bands. No energy has vibrations or temperature.", "known_errors": "Against 10 measured levels of dangling bonds at Si and SiC under SiO₂, HSE06 was 0.58 eV off on average (28% of the gap). That failed our check, as it did no better between like cases than predicting no change. On Si its +1/0 levels were on average 0.31 eV too low (28%), and its 0/−1 levels 0.13 eV too high (12%). On SiC those of a C adatom over a second-layer C, which may not be the measured centre, were 2.01 eV too high (62%). Against 46 measured levels of main-group defects in bulk crystals, placed in the middle of such stacks' channels, HSE06 gave a value for 43, and was 0.13 eV off on average (7% of the gap). That missed our marks, but beat predicting no change between like cases. Against 24 measured levels of transition metals placed likewise, HSE06 was 0.18 eV off on average (13% of the gap). That passed our check. Against 9 measured levels in insulators, which are less surely assigned, HSE06 gave a value for 7, and was 0.54 eV off on average (8% of the insulator's calculated gap), mostly too low. That missed our marks, but beat predicting no change between like cases. Against 36 measured valence offsets at insulators, HSE06 was 0.73 eV off on average (36% of their size), mostly too low. That missed our marks, but beat predicting no change between like cases. HSE06's isotropic hyperfine couplings were a median of 22% from 9 measured ones. That missed our marks, but beat predicting no change between like cases. A 4×4 k-mesh moved r²SCAN's formation energies of seven defects by up to 0.03 eV (about 1%) in a stack on Si that is 12 Å wide, and a Si vacancy's by 0.18 eV (about 5%) in one of 11 Å. The search for forms had one round unless the method says two, and it can miss a lower one, above all in a glass. After one round, a harder search put some charge over 0.1 eV lower in r²SCAN in 18 of 70 random defects, by 0.55 eV on average (19% of those formation energies) and up to 1.3. After two, a third round did so in 8 of 50 others, by 0.47 eV on average (23% of those formation energies) and up to 1.0. A state with fewer than two unpaired electrons had our DFT code's light search for lower electronic states, and its standard one lowered none of 180 such states. In 139 defects, VASP's r²SCAN levels on the same structures differed by 0.02 eV on average (0.8% of the first layer's HSE06 gap).", "notes": ["In HSE06 these atoms have left their sites in the clean stack, by up to 2.7 Å: in charge +2, +1 and 0, O37 and O69. The energies and levels of such a charge include that rearrangement.", "In HSE06's charge +2 the stack has rebonded well beyond the defect, and an atom over 5 Å away has moved by over 1 Å. Its energy and levels include that rearrangement.", "In HSE06's charge +2 two separate pairs of anions have bonded to each other (O37–O47 and O75–O211). A neutral interstitial makes one such peroxide, and the second takes the two holes. A level that makes it may be the stack's own, and the search reaches it beside only some defects.", "In HSE06's charge +2, +1 and 0 the added atom has pushed one of the stack's own over 2 Å away. The place given is the added atom's, and the trap may lie several Å from it.", "In a cell of twice the area, charge −2 relaxed to other bonds, which is part of its change there.", "In HSE06's charge +2, +1, 0 and −1 the atoms that have moved or rebonded reach nearly or right across the cell, so that form may need its own periodic images. ", "A level within about 1 eV of an edge of amorphous La₂O₃ may be that of a carrier which the glass traps by itself, beside the defect.", "In charge +2 it lies 3.3 Å into the amorphous La₂O₃ from interface 1, amorphous La₂O₃ under amorphous HfO₂.", "In charge −1 it lies 3.4 Å into the amorphous La₂O₃ from interface 1, amorphous La₂O₃ under amorphous HfO₂.", "In charge −2 it lies 3.4 Å into the amorphous La₂O₃ from interface 1, amorphous La₂O₃ under amorphous HfO₂."], "conventions": "Edges, levels and orbitals count from each functional's own valence edge of amorphous La₂O₃, where that layer comes nearest to the defect. A formation energy has the Fermi level there, and exchanges atoms with O₂ molecules. Atoms keep their numbers in the clean stack. The near atoms' places count from the defect's centre, with z across the layers. Each is at its periodic image nearest that, so a bond may cross the cell's edge. An IAO charge is an atom's charge in our DFT code's intrinsic atomic orbitals. A distortion includes any shift of whole layers against each other, which so small a cell can exaggerate.", "band_edges_eV": {"HSE06": {"amorphous La₂O₃": {"valence": 0.0, "conduction": 4.72}, "amorphous HfO₂": {"valence": -0.71, "conduction": 4.84}}, "HISS": {"amorphous La₂O₃": {"valence": 0.0, "conduction": 5.35}, "amorphous HfO₂": {"valence": -0.87, "conduction": 5.49}}, "TASK": {"amorphous La₂O₃": {"valence": 0.0, "conduction": 4.85}, "amorphous HfO₂": {"valence": -0.7, "conduction": 4.62}}, "r²SCAN": {"amorphous La₂O₃": {"valence": 0.0, "conduction": 3.73}, "amorphous HfO₂": {"valence": -0.61, "conduction": 3.83}}}, "lowest held charges as the Fermi level rises through the gap of amorphous La₂O₃": {"HSE06": ["+2", "0", "−2"], "HISS": ["+2", "0", "−2"], "TASK": ["+2", "0", "−2"], "r²SCAN": ["+2", "0", "−2"]}, "charge_transition_levels": [{"charges": "+2/+1", "eV": {"HSE06": 1.58, "HISS": 2.0, "r²SCAN": 0.54}, "against amorphous La₂O₃": {"in the gap": ["HSE06", "HISS", "r²SCAN"]}, "in_HSE06": {"both_charges_can_be_the_lowest": false, "mass_weighted_distortion_angstrom_root_u": 10.3, "note": "The two charges differ in their bonds, so the distortion and any relaxation energy include that rebonding, which may have a barrier.", "from the edges of amorphous La₂O₃, eV": {"over_valence": 1.58, "under_conduction": 3.14}, "from the edges of amorphous HfO₂, eV": {"over_valence": 2.3, "under_conduction": 3.26}}}, {"charges": "+2/0", "eV": {"HSE06": 1.17, "HISS": 1.58, "TASK": 0.01, "r²SCAN": 0.35}, "against amorphous La₂O₃": {"in the gap": ["HSE06", "HISS", "TASK", "r²SCAN"]}, "in_HSE06": {"both_charges_can_be_the_lowest": true, "mass_weighted_distortion_angstrom_root_u": 19.7, "note": "The two charges differ in their bonds, so the distortion and any relaxation energy include that rebonding, which may have a barrier.", "from the edges of amorphous La₂O₃, eV": {"over_valence": 1.17, "under_conduction": 3.55}, "from the edges of amorphous HfO₂, eV": {"over_valence": 1.89, "under_conduction": 3.67}}}, {"charges": "+1/0", "eV": {"HSE06": 0.76, "HISS": 1.15, "r²SCAN": 0.15}, "against amorphous La₂O₃": {"in the gap": ["HSE06", "HISS", "r²SCAN"]}, "in_HSE06": {"both_charges_can_be_the_lowest": false, "mass_weighted_distortion_angstrom_root_u": 12.0, "note": "The two charges differ in their bonds, so the distortion and any relaxation energy include that rebonding, which may have a barrier.", "from the edges of amorphous La₂O₃, eV": {"over_valence": 0.76, "under_conduction": 3.96}, "from the edges of amorphous HfO₂, eV": {"over_valence": 1.48, "under_conduction": 4.08}, "at the fixed atoms of charge +1": {"vertical_level_eV": 2.62, "relaxation_energy_eV": 1.86}}}, {"charges": "0/−1", "eV": {"HSE06": 2.07, "HISS": 2.61, "TASK": 0.87, "r²SCAN": 1.15}, "against amorphous La₂O₃": {"in the gap": ["HSE06", "HISS", "TASK", "r²SCAN"]}, "in_HSE06": {"both_charges_can_be_the_lowest": false, "mass_weighted_distortion_angstrom_root_u": 21.0, "note": "The two charges differ in their bonds, so the distortion and any relaxation energy include that rebonding, which may have a barrier.", "from the edges of amorphous La₂O₃, eV": {"over_valence": 2.07, "under_conduction": 2.65}, "from the edges of amorphous HfO₂, eV": {"over_valence": 2.78, "under_conduction": 2.77}}}, {"charges": "0/−2", "eV": {"HSE06": 1.52, "HISS": 2.0, "TASK": 0.59, "r²SCAN": 0.77}, "against amorphous La₂O₃": {"in the gap": ["HSE06", "HISS", "TASK", "r²SCAN"]}, "in_HSE06": {"both_charges_can_be_the_lowest": true, "mass_weighted_distortion_angstrom_root_u": 20.9, "note": "The two charges differ in their bonds, so the distortion and any relaxation energy include that rebonding, which may have a barrier.", "from the edges of amorphous La₂O₃, eV": {"over_valence": 1.52, "under_conduction": 3.2}, "from the edges of amorphous HfO₂, eV": {"over_valence": 2.23, "under_conduction": 3.32}}}, {"charges": "−1/−2", "eV": {"HSE06": 0.97, "HISS": 1.39, "TASK": 0.31, "r²SCAN": 0.39}, "against amorphous La₂O₃": {"in the gap": ["HSE06", "HISS", "TASK", "r²SCAN"]}, "in_HSE06": {"both_charges_can_be_the_lowest": false, "mass_weighted_distortion_angstrom_root_u": 10.0, "note": "The two charges differ in their bonds, so the distortion and any relaxation energy include that rebonding, which may have a barrier.", "from the edges of amorphous La₂O₃, eV": {"over_valence": 0.97, "under_conduction": 3.75}, "from the edges of amorphous HfO₂, eV": {"over_valence": 1.68, "under_conduction": 3.87}, "at the fixed atoms of charge −1": {"vertical_level_eV": 2.93, "relaxation_energy_eV": 1.96}, "at the fixed atoms of charge −2": {"vertical_level_eV": -0.02, "relaxation_energy_eV": 0.99}}}], "U = E(q+1) + E(q−1) − 2E(q), in eV, by q": {"+1": {"HSE06": -0.82, "HISS": -0.85, "r²SCAN": -0.39}, "0": {"HSE06": 1.31, "HISS": 1.46, "r²SCAN": 1.0}, "−1": {"HSE06": -1.1, "HISS": -1.22, "TASK": -0.57, "r²SCAN": -0.76}}, "charge_states": [{"charge": "+2", "formation_energy_eV": {"HSE06": -2.86, "HISS": -3.84, "r²SCAN": -1.35}, "in_HSE06": {"net_spin_moment_mu_B": 0, "atoms": [{"atom": "O211", "bonds_angstrom": {"O75": 1.466, "La17": 2.45, "La2": 2.468, "La26": 2.559, "La21": 2.779}, "iao_charge": -0.39}, {"atom": "La3", "bonds_angstrom": {"O69": 2.31, "O49": 2.334, "O166": 2.506, "O156": 2.514, "O67": 2.554, "O56": 2.619}, "iao_charge": 1.15, "iao_charge_in_the_clean_stack": 1.1}, {"atom": "O37", "bonds_angstrom": {"O47": 1.465, "La2": 2.535, "La21": 2.584, "La4": 2.626}, "bond_angles_degrees": [68.5, 74.8, 92.3, 104.8, 126.1, 163.4], "iao_charge": -0.45, "iao_charge_in_the_clean_stack": -0.7}, {"atom": "La4", "bonds_angstrom": {"O69": 2.31, "O74": 2.354, "O166": 2.419, "O40": 2.434, "O43": 2.467, "O37": 2.626}, "iao_charge": 1.08, "iao_charge_in_the_clean_stack": 1.1}, {"atom": "O47", "bonds_angstrom": {"O37": 1.465, "La21": 2.458, "La14": 2.558, "La2": 2.575}, "bond_angles_degrees": [71.9, 77.9, 91.7, 98.0, 107.4, 147.5], "iao_charge": -0.4, "iao_charge_in_the_clean_stack": -0.78}, {"atom": "La6", "bonds_angstrom": {"O207": 2.287, "O57": 2.383, "O76": 2.399, "O83": 2.499, "O41": 2.601, "O46": 2.874}, "iao_charge": 1.13, "iao_charge_in_the_clean_stack": 1.12}, {"atom": "O44", "bonds_angstrom": {"La36": 2.371, "La13": 2.414, "La18": 2.474, "La23": 2.698}, "bond_angles_degrees": [88.6, 95.9, 100.7, 102.7, 105.2, 150.4], "iao_charge": -0.73, "iao_charge_in_the_clean_stack": -0.76}, {"atom": "La9", "bonds_angstrom": {"O207": 2.324, "O168": 2.383, "O53": 2.4, "O48": 2.459, "O188": 2.481, "O209": 2.54}, "iao_charge": 1.12, "iao_charge_in_the_clean_stack": 1.11}], "new_bonds_angstrom": {"La2–O37": 2.54, "La2–O211": 2.47, "La3–O69": 2.31, "La4–O43": 2.47, "La15–O71": 2.33, "La15–O80": 2.79, "La17–O200": 2.65, "La17–O211": 2.45, "La18–O77": 2.66, "La21–O37": 2.58, "La21–O211": 2.78, "La23–O52": 2.6, "La26–O211": 2.56, "La28–O61": 2.92, "La35–O206": 3.06, "O37–O47": 1.46, "O75–O211": 1.47}, "broken_bonds_angstrom": {"La3–O37": 3.99, "La4–O47": 4.05, "La6–O44": 3.47, "La9–O52": 3.34, "La10–O77": 3.25, "La13–O37": 4.79, "La15–O75": 3.39, "La17–O43": 4.15, "La17–O64": 3.26, "La18–O37": 4.99, "La18–O38": 3.48, "La20–O69": 4.62, "La28–O69": 3.7}, "largest_move_of_a_host_atom_angstrom": {"within 5 Å": 2.67, "beyond": 1.99}, "included_correction_for_periodic_images_eV": 0.09, "near_atoms_angstrom": {"O47": [0.0, -0.13, 0.07], "O37": [-1.34, -0.14, 0.66], "La14": [-0.92, 0.63, -2.19], "La21": [0.46, 0.43, 2.42], "La2": [-0.88, -2.55, 0.02], "O79": [-1.65, -1.65, -2.07], "O59": [2.92, 0.33, -1.3], "O211": [0.23, -2.33, 2.21], "O181": [-0.14, 2.73, -1.72], "La11": [2.08, 2.44, -0.72], "O71": [1.84, 2.17, 1.68], "O68": [0.97, -3.14, -1.15], "O197": [0.81, -0.44, -3.75], "La4": [-3.87, -0.65, 1.15], "O76": [-3.22, 1.12, -2.38], "O81": [-1.42, 0.07, 3.92], "La20": [3.89, -1.66, -0.42], "O69": [-4.02, 1.61, 0.65], "O75": [-0.34, -3.67, 2.36], "O56": [-1.59, 4.1, 1.66], "O40": [-3.18, -2.61, 2.4], "O57": [-1.07, 1.71, -4.42], "La18": [-1.27, 4.62, -0.84], "La26": [-1.46, -2.22, 4.12], "La3": [-3.47, 2.58, 2.67], "O74": [-4.73, -1.96, -0.61], "O43": [4.76, -1.09, 1.7], "La17": [1.95, -3.63, 3.37], "O166": [-4.49, 0.37, 3.25], "La13": [-4.68, 2.79, -1.15], "O44": [-3.33, 4.49, -2.21], "La6": [-3.43, 1.99, -4.61], "O156": [-2.88, 1.97, 5.03], "O168": [-1.44, -3.32, -5.06], "O207": [-3.77, -0.25, -4.95], "La23": [-4.72, -4.41, -1.24], "O41": [5.14, 1.94, -3.7], "O49": [5.29, 3.22, 2.78], "O67": [-3.5, 4.61, 4.22], "La36": [-2.78, -5.2, -4.1], "La9": [-2.94, -1.94, -6.3], "O53": [-1.54, -0.32, -7.38], "O83": [-2.98, 2.23, -7.05], "O46": [-4.49, 4.58, -5.25], "O209": [-1.31, -2.97, -7.96], "O188": [-4.32, -0.55, -7.81], "O48": [-3.99, -3.35, -8.02]}}, "higher_forms_without_the_electronic_search": {"r²SCAN": [{"eV_higher": 0.4, "net_spin_moment_mu_B": 0, "new_bonds_angstrom": {"La2–O211": 2.49, "La15–O71": 2.42, "La15–O80": 2.88, "La17–O200": 3.08, "La17–O211": 2.47, "La21–O211": 2.68, "La26–O211": 2.54, "La35–O206": 3.05, "O43–O64": 1.49, "O75–O211": 1.49}, "broken_bonds_angstrom": {"La15–O75": 3.32}}, {"eV_higher": 0.7, "net_spin_moment_mu_B": 0, "new_bonds_angstrom": {"La2–O211": 2.42, "La15–O71": 2.47, "La15–O80": 2.8, "La17–O211": 2.39, "La21–O37": 2.74, "La21–O56": 2.89, "La21–O181": 2.51, "La26–O211": 2.47, "La29–O75": 2.84, "La35–O206": 3.08, "O43–O64": 1.49, "O75–O211": 1.49, "Hf114–O210": 2.72}, "broken_bonds_angstrom": {"La1–O181": 3.78, "La7–O66": 3.33, "La21–O64": 3.96}}, {"eV_higher": 0.82, "net_spin_moment_mu_B": 0, "new_bonds_angstrom": {"La2–O211": 2.51, "La15–O71": 2.32, "La15–O80": 2.89, "La17–O200": 2.75, "La17–O211": 2.5, "La20–O64": 2.69, "La21–O211": 2.69, "La26–O211": 2.55, "La35–O43": 2.75, "La35–O206": 2.92, "O43–O64": 1.49, "O75–O211": 1.49, "Hf114–O210": 2.59}, "broken_bonds_angstrom": {"La3–O166": 3.17, "La15–O75": 3.3, "La17–O64": 3.37, "La20–O43": 3.57, "La35–O64": 3.82}}, {"eV_higher": 1.03, "net_spin_moment_mu_B": 0, "new_bonds_angstrom": {"La2–O211": 2.52, "La15–O71": 2.39, "La15–O80": 2.77, "La17–O211": 2.52, "La21–O75": 2.65, "La21–O211": 2.58, "La35–O206": 3.03, "O43–O64": 1.48, "O75–O211": 1.47, "Hf114–O210": 2.7}, "broken_bonds_angstrom": {"La2–O40": 3.31, "La15–O75": 4.62, "La15–O200": 3.16}}]}}, {"charge": "+1", "formation_energy_eV": {"HSE06": -1.28, "HISS": -1.83, "r²SCAN": -0.81}, "in_HSE06": {"net_spin_moment_mu_B": 1, "atoms": [{"atom": "O211", "bonds_angstrom": {"O37": 1.464, "La21": 2.466, "La14": 2.489, "La2": 2.6}, "bond_angles_degrees": [73.3, 79.6, 87.6, 100.5, 103.1, 148.5], "iao_charge": -0.39}, {"atom": "O75", "bonds_angstrom": {"La17": 2.601, "La26": 2.646, "La15": 2.777, "La29": 2.81, "La2": 2.818}, "iao_charge": -0.55, "iao_charge_in_the_clean_stack": -0.75}, {"atom": "O47", "bonds_angstrom": {"La17": 2.355, "La2": 2.386, "La26": 2.44, "La21": 2.468}, "bond_angles_degrees": [97.7, 99.1, 109.7, 110.4, 116.3, 120.5], "iao_charge": -0.59, "iao_charge_in_the_clean_stack": -0.78}, {"atom": "La3", "bonds_angstrom": {"O69": 2.328, "O49": 2.336, "O156": 2.521, "O166": 2.544, "O67": 2.551, "O56": 2.575}, "iao_charge": 1.16, "iao_charge_in_the_clean_stack": 1.1}, {"atom": "O37", "bonds_angstrom": {"O211": 1.464, "La2": 2.59, "La4": 2.641}, "bond_angles_degrees": [74.0, 90.5, 163.1], "iao_charge": -0.46, "iao_charge_in_the_clean_stack": -0.7}, {"atom": "La4", "bonds_angstrom": {"O69": 2.309, "O74": 2.353, "O40": 2.42, "O166": 2.424, "O43": 2.515, "O37": 2.641}, "iao_charge": 1.08, "iao_charge_in_the_clean_stack": 1.1}, {"atom": "La10", "bonds_angstrom": {"O204": 2.286, "O38": 2.37, "O193": 2.431, "O86": 2.455, "O49": 2.502, "O39": 2.511}, "iao_charge": 1.04, "iao_charge_in_the_clean_stack": 1.05}, {"atom": "O77", "bonds_angstrom": {"La15": 2.29, "La8": 2.535, "La11": 2.553, "La18": 2.585}, "bond_angles_degrees": [92.5, 99.4, 100.8, 101.9, 103.1, 150.4], "iao_charge": -0.72, "iao_charge_in_the_clean_stack": -0.73}], "new_bonds_angstrom": {"La2–O37": 2.59, "La2–O211": 2.6, "La3–O69": 2.33, "La4–O43": 2.52, "La14–O211": 2.49, "La15–O71": 2.43, "La15–O80": 3.09, "La17–O47": 2.36, "La18–O77": 2.59, "La21–O211": 2.47, "La26–O47": 2.44, "La28–O61": 2.97, "La29–O75": 2.81, "O37–O211": 1.46}, "broken_bonds_angstrom": {"La3–O37": 3.95, "La4–O47": 4.42, "La10–O77": 3.36, "La13–O37": 4.72, "La14–O47": 5.23, "La17–O43": 3.73, "La18–O37": 4.87, "La18–O38": 3.46, "La20–O69": 4.55, "La28–O69": 3.61}, "largest_move_of_a_host_atom_angstrom": {"within 5 Å": 2.54, "beyond": 0.85}, "hirshfeld_spins": {"O75": 0.64, "O47": 0.3}, "hyperfine_couplings_MHz": [{"atom": "O75", "isotope": "O-17", "isotropic": -63.2, "principal_values": [-271.2, 40.7, 41.1]}, {"atom": "O47", "isotope": "O-17", "isotropic": -60.0, "principal_values": [-165.1, -7.6, -7.1]}, {"atom": "La21", "isotope": "La-139", "isotropic": 68.2, "principal_values": [54.8, 55.0, 94.9]}, {"atom": "La15", "isotope": "La-139", "isotropic": 22.7, "principal_values": [14.2, 14.4, 39.4]}], "localised_orbitals": [{"eV": 2.42, "spin": "down", "filling": 0.0, "share_on_the_near_atoms": 0.33, "largest_shares": {"O75": 0.58, "O47": 0.27}}], "included_correction_for_periodic_images_eV": 0.03, "near_atoms_angstrom": {"O211": [-0.01, -0.05, 0.02], "O37": [-1.38, -0.02, 0.54], "La14": [-0.94, 0.65, -2.18], "La21": [0.42, 0.49, 2.39], "La2": [-0.83, -2.51, 0.12], "O47": [0.18, -1.96, 2.21], "O79": [-1.67, -1.64, -2.07], "O59": [2.94, 0.41, -1.29], "O181": [-0.14, 2.76, -1.74], "La11": [2.05, 2.51, -0.68], "O68": [1.05, -3.06, -1.07], "O71": [1.85, 2.31, 1.7], "O197": [0.82, -0.43, -3.72], "La4": [-3.88, -0.64, 1.1], "O81": [-1.47, 0.06, 3.89], "O76": [-3.24, 1.15, -2.39], "La20": [3.87, -1.63, -0.47], "O69": [-4.14, 1.61, 0.64], "O56": [-1.63, 4.04, 1.65], "O40": [-3.15, -2.58, 2.33], "O75": [-0.4, -4.1, 2.41], "La26": [-1.41, -2.26, 4.03], "La17": [1.97, -3.24, 3.05], "O77": [1.12, 4.76, 0.1], "La18": [-1.28, 4.65, -0.85], "La15": [0.66, 4.34, 2.31], "La3": [-3.49, 2.57, 2.66], "O43": [4.72, -1.13, 1.67], "O74": [-4.74, -1.95, -0.66], "O204": [4.13, 3.52, -0.57], "O166": [-4.53, 0.32, 3.23], "La8": [2.39, -4.97, -1.68], "O86": [4.07, -4.09, -0.18], "O156": [-2.92, 1.94, 5.03], "La29": [-3.04, -4.99, 2.04], "La10": [4.28, 4.92, 1.23], "O38": [-4.49, 4.91, 0.44], "O193": [2.63, -5.47, 2.91], "O49": [5.27, 3.23, 2.79], "O67": [-3.5, 4.58, 4.23], "O39": [-5.38, -4.63, 2.78]}}, "higher_forms_without_the_electronic_search": {"r²SCAN": [{"eV_higher": 0.4, "net_spin_moment_mu_B": 1, "new_bonds_angstrom": {"La2–O211": 2.47, "La15–O71": 2.43, "La15–O80": 2.94, "La17–O211": 2.43, "La21–O211": 2.79, "La26–O211": 2.51, "O75–O211": 1.49}, "broken_bonds_angstrom": {"La15–O75": 3.18}}, {"eV_higher": 0.44, "net_spin_moment_mu_B": 1, "new_bonds_angstrom": {"La2–O64": 2.45, "La15–O71": 2.51, "La15–O80": 3.09, "La21–O211": 2.68, "La26–O64": 2.45, "La28–O211": 2.54, "La29–O75": 2.76, "La35–O211": 2.53, "O43–O211": 1.48}, "broken_bonds_angstrom": {"La28–O64": 5.08, "La35–O64": 4.2}}]}}, {"charge": "0", "formation_energy_eV": {"HSE06": -0.51, "HISS": -0.68, "r²SCAN": -0.65}, "in_HSE06": {"net_spin_moment_mu_B": 0, "atoms": [{"atom": "O211", "bonds_angstrom": {"O37": 1.455, "La14": 2.454, "La21": 2.495, "La2": 2.692}, "bond_angles_degrees": [73.5, 79.5, 87.0, 101.1, 102.6, 148.1], "iao_charge": -0.39}, {"atom": "La3", "bonds_angstrom": {"O49": 2.319, "O69": 2.326, "O56": 2.442, "O156": 2.521, "O67": 2.542, "O166": 2.866}, "iao_charge": 1.14, "iao_charge_in_the_clean_stack": 1.1}, {"atom": "O37", "bonds_angstrom": {"O211": 1.455, "La4": 2.455, "La2": 2.671}, "bond_angles_degrees": [75.0, 90.0, 163.0], "iao_charge": -0.44, "iao_charge_in_the_clean_stack": -0.7}, {"atom": "La4", "bonds_angstrom": {"O69": 2.303, "O74": 2.311, "O40": 2.366, "O166": 2.408, "O37": 2.455}, "iao_charge": 1.07, "iao_charge_in_the_clean_stack": 1.1}, {"atom": "O47", "bonds_angstrom": {"La17": 2.32, "La21": 2.356, "La2": 2.366, "La26": 2.419}, "bond_angles_degrees": [102.5, 102.8, 103.0, 113.4, 116.0, 116.4], "iao_charge": -0.65, "iao_charge_in_the_clean_stack": -0.78}, {"atom": "La10", "bonds_angstrom": {"O204": 2.31, "O193": 2.399, "O38": 2.412, "O86": 2.455, "O39": 2.491, "O49": 2.522}, "iao_charge": 1.05, "iao_charge_in_the_clean_stack": 1.05}, {"atom": "O77", "bonds_angstrom": {"La15": 2.391, "La8": 2.522, "La18": 2.531, "La11": 2.586}, "bond_angles_degrees": [91.0, 98.1, 100.8, 105.6, 112.3, 143.0], "iao_charge": -0.76, "iao_charge_in_the_clean_stack": -0.73}, {"atom": "La13", "bonds_angstrom": {"O69": 2.272, "O204": 2.332, "O44": 2.432, "O38": 2.554, "O76": 2.59, "O41": 2.825}, "iao_charge": 1.13, "iao_charge_in_the_clean_stack": 1.11}], "new_bonds_angstrom": {"La2–O37": 2.67, "La2–O211": 2.69, "La3–O69": 2.33, "La14–O211": 2.45, "La17–O47": 2.32, "La18–O77": 2.53, "La20–O68": 2.94, "La21–O211": 2.49, "La26–O47": 2.42, "La28–O61": 2.95, "La29–O75": 2.44, "O37–O211": 1.45}, "broken_bonds_angstrom": {"La3–O37": 3.98, "La4–O47": 4.3, "La10–O77": 3.39, "La13–O37": 4.76, "La14–O47": 5.13, "La17–O75": 3.33, "La18–O37": 4.79, "La18–O38": 3.46, "La20–O69": 4.62, "La28–O69": 3.6}, "largest_move_of_a_host_atom_angstrom": {"within 5 Å": 2.52, "beyond": 0.48}, "included_correction_for_periodic_images_eV": -0.01, "near_atoms_angstrom": {"O211": [0.0, 0.0, 0.0], "O37": [-1.36, 0.01, 0.51], "La14": [-0.95, 0.63, -2.17], "La21": [0.42, 0.61, 2.38], "La2": [-0.75, -2.57, 0.25], "O47": [0.28, -1.74, 2.21], "O79": [-1.7, -1.66, -2.0], "O59": [2.93, 0.43, -1.32], "O181": [-0.15, 2.74, -1.74], "La11": [2.02, 2.5, -0.61], "O68": [1.16, -3.01, -0.99], "O71": [2.16, 2.1, 1.7], "O197": [0.78, -0.48, -3.72], "La4": [-3.69, -0.6, 1.01], "La20": [3.74, -1.68, -0.48], "O81": [-1.56, 0.07, 3.85], "O76": [-3.27, 1.12, -2.35], "O69": [-4.23, 1.61, 0.67], "O40": [-3.12, -2.54, 2.23], "La17": [2.21, -2.83, 2.91], "O56": [-1.74, 3.95, 1.64], "La26": [-1.32, -2.31, 3.93], "La18": [-1.31, 4.6, -0.84], "O77": [1.03, 4.79, 0.1], "La3": [-3.51, 2.6, 2.65], "O74": [-4.83, -1.85, -0.56], "La15": [0.46, 4.84, 2.42], "O204": [4.06, 3.6, -0.61], "O166": [-4.67, 0.02, 3.12], "La13": [-4.8, 2.84, -1.16], "La8": [2.38, -5.03, -1.67], "O86": [4.09, -4.13, -0.25], "O44": [-3.37, 4.46, -2.28], "O156": [-3.02, 1.91, 5.02], "O193": [2.59, -5.19, 2.79], "O41": [5.12, 2.03, -3.64], "La10": [4.22, 4.94, 1.26], "O38": [-4.54, 4.88, 0.36], "O49": [5.27, 3.25, 2.81], "O67": [-3.49, 4.57, 4.25], "O39": [-5.36, -4.65, 2.75]}}, "higher_forms_without_the_electronic_search": {"HSE06": [{"eV_higher": 0.25, "net_spin_moment_mu_B": 0, "new_bonds_angstrom": {"La2–O211": 2.44, "La15–O71": 2.42, "La15–O80": 3.08, "La17–O211": 2.41, "La21–O211": 2.91, "La26–O211": 2.5, "O75–O211": 1.47}}], "r²SCAN": [{"eV_higher": 0.29, "net_spin_moment_mu_B": 0, "new_bonds_angstrom": {"La2–O211": 2.44, "La15–O71": 2.49, "La15–O80": 3.01, "La17–O211": 2.41, "La21–O211": 2.94, "La26–O211": 2.5, "O75–O211": 1.49}}, {"eV_higher": 0.47, "net_spin_moment_mu_B": 0, "new_bonds_angstrom": {"La2–O64": 3.11, "La21–O211": 2.48, "La26–O64": 2.7, "La28–O211": 2.97, "La35–O211": 2.44, "O64–O211": 1.48}, "broken_bonds_angstrom": {"La28–O64": 4.01, "La35–O64": 3.61}}, {"eV_higher": 0.54, "net_spin_moment_mu_B": 0, "new_bonds_angstrom": {"La2–O64": 2.46, "La15–O71": 3.07, "La21–O211": 2.81, "La26–O64": 2.43, "La28–O211": 2.5, "La29–O75": 2.63, "La35–O211": 2.48, "O43–O211": 1.48}, "broken_bonds_angstrom": {"La28–O64": 4.89, "La35–O64": 4.05}}, {"eV_higher": 1.33, "net_spin_moment_mu_B": 0, "new_bonds_angstrom": {"La2–O211": 2.41, "La17–O211": 2.36, "La21–O211": 2.4, "La26–O211": 2.49, "La29–O75": 2.5}, "broken_bonds_angstrom": {"La17–O75": 3.18}}]}}, {"charge": "−1", "formation_energy_eV": {"HSE06": 1.56, "HISS": 1.92, "r²SCAN": 0.5}, "in_HSE06": {"net_spin_moment_mu_B": 1, "atoms": [{"atom": "O211", "bonds_angstrom": {"La17": 2.35, "La2": 2.418, "La26": 2.43, "La21": 2.482}, "bond_angles_degrees": [96.7, 103.9, 106.5, 109.6, 115.7, 120.9], "iao_charge": -0.59}, {"atom": "O75", "bonds_angstrom": {"La2": 2.653, "La26": 2.658, "La15": 2.699, "La29": 2.749, "La17": 2.849}, "iao_charge": -0.56, "iao_charge_in_the_clean_stack": -0.75}], "new_bonds_angstrom": {"La2–O211": 2.42, "La15–O71": 2.52, "La15–O80": 3.15, "La17–O211": 2.35, "La21–O211": 2.48, "La26–O211": 2.43, "La29–O75": 2.75}, "largest_move_of_a_host_atom_angstrom": {"within 5 Å": 0.6, "beyond": 0.14}, "hirshfeld_spins": {"O75": 0.64, "O211": 0.29}, "hyperfine_couplings_MHz": [{"atom": "O75", "isotope": "O-17", "isotropic": -63.4, "principal_values": [-270.9, 39.8, 40.8]}, {"atom": "O211", "isotope": "O-17", "isotropic": -57.7, "principal_values": [-160.7, -6.5, -6.0]}, {"atom": "La21", "isotope": "La-139", "isotropic": 67.6, "principal_values": [56.1, 56.1, 90.6]}, {"atom": "La15", "isotope": "La-139", "isotropic": 18.8, "principal_values": [12.2, 12.4, 31.7]}], "localised_orbitals": [{"eV": 2.65, "spin": "down", "filling": 0.0, "share_on_the_near_atoms": 0.9, "largest_shares": {"O75": 0.57, "O211": 0.26}}], "included_correction_for_periodic_images_eV": 0.05, "near_atoms_angstrom": {"O47": [-1.08, -0.21, 0.35], "La14": [-0.89, 0.57, -1.97], "La21": [0.34, 0.55, 2.26], "La2": [-0.85, -2.63, 0.13], "O211": [0.27, -1.93, 2.16], "O59": [2.61, 0.4, -1.39], "O181": [-0.12, 2.75, -1.58], "O79": [-1.68, -1.7, -2.11], "O71": [1.82, 2.28, 1.63], "O68": [1.0, -3.09, -1.13], "La11": [2.14, 2.61, -0.7], "La4": [-3.57, -0.43, 0.95], "O37": [-3.22, 1.91, 0.59], "O197": [0.75, -0.47, -3.75], "O76": [-3.19, 0.99, -2.29], "O81": [-1.51, 0.1, 3.79], "La20": [4.08, -1.35, -0.38], "O75": [-0.37, -4.08, 2.3], "La17": [2.21, -3.03, 2.9], "La26": [-1.31, -2.24, 3.97], "La15": [0.78, 4.48, 2.3], "La29": [-2.97, -4.94, 2.04]}}, "higher_forms_without_the_electronic_search": {"r²SCAN": [{"eV_higher": 0.06, "net_spin_moment_mu_B": 1, "new_bonds_angstrom": {"La2–O211": 2.4, "La17–O211": 2.38, "La21–O211": 2.36, "La26–O211": 2.5, "La29–O75": 2.52}, "broken_bonds_angstrom": {"La17–O75": 3.15}}, {"eV_higher": 0.42, "net_spin_moment_mu_B": 1, "new_bonds_angstrom": {"La2–O211": 2.81, "La17–O211": 2.45, "La20–O211": 2.77, "La21–O211": 2.49}}]}}, {"charge": "−2", "formation_energy_eV": {"HSE06": 2.53, "HISS": 3.31, "r²SCAN": 0.89}, "in_HSE06": {"net_spin_moment_mu_B": 0, "atoms": [{"atom": "O211", "bonds_angstrom": {"La21": 2.318, "La17": 2.321, "La2": 2.41, "La26": 2.478}, "bond_angles_degrees": [97.8, 99.7, 101.8, 114.9, 116.4, 120.2], "iao_charge": -0.66}, {"atom": "La8", "bonds_angstrom": {"O68": 2.346, "O86": 2.349, "O77": 2.352, "O73": 2.498, "O138": 2.522, "O204": 3.019}, "iao_charge": 1.08, "iao_charge_in_the_clean_stack": 1.1}, {"atom": "O70", "bonds_angstrom": {"La7": 2.328, "La33": 2.425, "La24": 2.571}, "bond_angles_degrees": [90.1, 130.9, 132.0], "iao_charge": -0.78, "iao_charge_in_the_clean_stack": -0.74}, {"atom": "La17", "bonds_angstrom": {"O211": 2.321, "O62": 2.344, "O43": 2.384, "O193": 2.485, "O58": 2.538, "O64": 2.665}, "iao_charge": 1.12, "iao_charge_in_the_clean_stack": 1.12}, {"atom": "O75", "bonds_angstrom": {"La15": 2.239, "La29": 2.473, "La26": 2.526, "La2": 2.646}, "bond_angles_degrees": [90.4, 90.8, 94.9, 104.7, 125.3, 137.9], "iao_charge": -0.7, "iao_charge_in_the_clean_stack": -0.75}], "new_bonds_angstrom": {"La2–O211": 2.41, "La17–O211": 2.32, "La21–O211": 2.32, "La24–O70": 2.57, "La26–O211": 2.48, "La27–O207": 3.14, "La29–O75": 2.47}, "broken_bonds_angstrom": {"La8–O70": 3.17, "La17–O75": 3.29}, "largest_move_of_a_host_atom_angstrom": {"within 5 Å": 0.92, "beyond": 0.61}, "included_correction_for_periodic_images_eV": 0.13, "near_atoms_angstrom": {"O47": [-1.17, -0.23, 0.33], "La14": [-0.97, 0.55, -1.96], "La21": [0.38, 0.55, 2.27], "O211": [0.38, -1.77, 2.11], "La2": [-0.86, -2.65, 0.24], "O59": [2.57, 0.41, -1.45], "O181": [-0.18, 2.73, -1.56], "O79": [-1.77, -1.7, -2.12], "O71": [2.16, 1.91, 1.56], "La11": [2.09, 2.57, -0.66], "O68": [0.98, -3.12, -1.12], "La4": [-3.6, -0.41, 0.86], "O197": [0.67, -0.48, -3.72], "O37": [-3.27, 1.95, 0.52], "O81": [-1.49, 0.07, 3.84], "O76": [-3.27, 0.98, -2.32], "O64": [2.22, -0.27, 3.5], "La7": [0.05, -2.72, -3.24], "La20": [4.03, -1.32, -0.41], "La17": [2.28, -2.86, 2.88], "La26": [-1.27, -2.3, 3.88], "O43": [4.09, -1.62, 1.96], "O75": [-0.67, -4.23, 2.36], "O77": [1.59, 4.84, 0.36], "O73": [2.24, 3.92, -2.83], "La15": [0.51, 4.88, 2.46], "O204": [4.13, 3.69, -0.74], "O62": [0.97, -2.78, 4.82], "La8": [2.38, -4.97, -1.51], "O86": [4.08, -4.14, -0.12], "O70": [1.85, -3.69, -4.36], "La29": [-3.01, -4.97, 2.03], "O193": [2.73, -5.3, 3.04], "O58": [3.74, -2.64, 4.94], "La33": [4.22, -3.2, -4.35], "O138": [4.51, -4.95, -2.85], "La24": [0.28, -4.38, -6.28]}}, "change of HSE06's formation energy in a cell of twice the area, eV": -0.01}], "to_add_to_HSE06's_formation_energies_eV": {"with O from amorphous La₂O₃ that is in equilibrium with the element La": 5.65}, "charges_tried_and_not_held": {"TASK": {"+1": "a hole lay in the stack's own filled states, wholly or in part"}}, "agreement_of_the_functionals": {"formation_energies_of_one_sign": "5 of 5"}, "run_times": ["r²SCAN relaxation in our DFT code (210 atoms): 86 s on 16 vCPUs (AMD EPYC).", "search of the defect's forms with the learned potential PET-MAD, 2 runs (211 atoms): 291 to 343 s each on 16 vCPUs (AMD EPYC, Intel Xeon).", "r²SCAN single point with a search for lower states in our DFT code (210 atoms): 409 s on 16 vCPUs (AMD EPYC).", "r²SCAN rough single points on the proposed forms in our DFT code, 8 runs (211 atoms): 94 to 322 s each on 16 vCPUs (AMD EPYC 9755, Intel Xeon 6975P-C).", "r²SCAN relaxation in our DFT code, 39 runs (210 to 211 atoms): 14 to 42 s each on one H100.", "relaxations with a learned potential, and not DFT, 10 runs (211 atoms): 7 to 17 s each on one shared H100.", "r²SCAN single point with a search for lower states in our DFT code, 11 runs (211 atoms): 16 to 19 s each on one H100.", "HSE06 relaxation in our DFT code, 2 runs (210 to 420 atoms): 26 to 34 s each on one H200.", "HSE06 single point with a search for lower states in our DFT code (210 atoms): 53 s on one H200.", "HSE06 relaxation in our DFT code, 17 runs (211 to 421 atoms): 21 to 246 s each on one H100.", "HSE06 single point with a search for lower states in our DFT code, 14 runs (211 atoms): 54 to 183 s each on one H100.", "HISS single point with a search for lower states in our DFT code, 5 runs (211 atoms): 77 to 86 s each on one H100.", "HISS single point with a search for lower states in our DFT code (210 atoms): 81 s on one H200.", "TASK single point with a search for lower states in our DFT code, 5 runs (211 atoms): 16 to 30 s each on one H100.", "TASK single point with a search for lower states in our DFT code (210 atoms): 364 s on 16 vCPUs (AMD EPYC)."]}